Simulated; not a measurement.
{"formula": "HgCd3Cl8", "space_group": "R-3m", "property": "point defect", "of": {"defect": "S on Cl's site", "site": ["Cl", "18h", 0.1641, 0.8359, 0.5838]}, "method": {"name": "r²SCAN+rVV10 supercell at one k-point, searched from several starting structures in PBEsol, corrected for its size, and set against HSE06's band edges", "program": "VASP 6.6.1, with our DFT code for the band edges and the permittivity, and pydefect 0.10.1 for the correction", "known_error": "Twenty-four acceptors' levels were 0.26 eV from measured ones on average, and mostly too deep; formation energies were 0.5 eV off for Schottky and Frenkel pairs, nearly all in halides, and a like calculation of neutral oxygen vacancies was 0.8 eV off."}, "notes": ["Charges from +3 to −1 were calculated, in a supercell of 48 atoms whose images lie 10.6 Å apart. There, at one mean-value k-point, away from Γ, VASP relaxed 21 defect structures with PBEsol, and then, with r²SCAN+rVV10, the best at each charge that the defect held. A relaxation stops, often at its first step in the second functional, once it is predicted to gain under 4 meV more in the first or 8 meV in the second, and that gain is counted. One that runs out of steps may have up to 50 meV left. The size correction (after Kumagai and Oba) uses a static permittivity of 4.0 to 8.5 by axis. Of two sites it is on the one that is lowest at a charge of −1, by 0.41 eV in PBEsol. Its other charges were started only there, and on another site its levels may differ.", "The remaining notes are on the crystal's structure and ground state.", "The gap of a halide in r²SCAN+rVV10 is typically 25 to 35% too narrow, by our tests."], "caution": "Some of these results are doubtful; see the notes after them.", "structure": {"cell": {"a": 7.7, "c": 17.432}, "sites": [["Hg", "3a", 0, 0, 0], ["Cd", "9e", 0.5, 0, 0], ["Cl", "6c", 0, 0, 0.2511], ["Cl", "18h", 0.1641, 0.8359, 0.5838]], "relaxed_in": "r²SCAN+rVV10", "starting_structure": "a calculated one from the Alexandria database"}, "values": {"host_band_gap_eV": 3.78, "stable_charges": [3, 1, 0, -1], "transition_levels": [{"charges": "+3/+1", "above_valence_band_eV": 0.66, "below_conduction_band_eV": 3.12}, {"charges": "+1/0", "above_valence_band_eV": 1.21, "below_conduction_band_eV": 2.57}, {"charges": "0/-1", "above_valence_band_eV": 1.57, "below_conduction_band_eV": 2.21}], "formation_energy_with_fermi_level_at_valence_band_top_eV": {"+3": -0.69, "+2": 0.28, "+1": 0.62, "0": 1.83, "-1": 3.4}, "formation_energy_with_fermi_level_in_mid_gap_eV": 1.51, "growth_for_these_energies": {"chemical_potentials_from_elements_at_0_K_eV": {"S": -0.28, "Cl": -1.06}, "in_equilibrium_with": ["the phases into which the crystal would decompose, in its place", "solid HgCl₂ from the Materials Project", "solid HgCl from the Materials Project", "solid Hg₃S₂Cl₂ from the Materials Project"]}, "unpaired_electrons": {"+3": 0, "+1": 0, "0": 1, "-1": 0}, "capture_of_a_carrier": {"charge_before": 0, "captures": "electron", "zero_phonon_line_eV": 2.21, "relaxation_energy_eV": 0.71, "mean_phonon_energy_meV": 21, "huang_rhys_factor": 34.0, "classical_barrier_to_nonradiative_capture_eV": 0.8, "emission_peak_if_radiative_eV": 1.5, "emission_width_at_300_K_eV": 0.46}}, "ground_state": {"method": "r²SCAN+rVV10", "program": "our DFT code", "energy_above_hull_meV_per_atom": 8, "magnetic_order": "none"}, "notes_on_the_results": {"notes": ["Aligned by the mean electrostatic potential, HSE06's valence-band top lies 0.55 eV below r²SCAN+rVV10's, and its conduction-band bottom 0.35 eV above r²SCAN+rVV10's, whose gap is 2.88 eV with the supercell's settings. These values leave out spin–orbit coupling, which narrows the ground state's gap by 0.04 eV. Unless it is said below, a deep level stays put while those edges move, so its depth changes by that edge's shift.", "The level (+3/+1) takes more than one electron at once (negative U), and there the charge +2 lies 0.31 eV higher.", "At a charge of −1, it has 1 Hg at 2.40 Å and 2 Cd at 2.54 Å, where Cl had 2 Cd at 2.64 Å and 1 Hg at 2.68 Å. At a charge of 0, with one unpaired electron and 63% of the atoms' spin on one S, it has 1 Hg at 2.47 Å and 2 Cd at 2.61 Å, where Cl had 2 Cd at 2.64 Å and 1 Hg at 2.68 Å. At a charge of +1, it has 1 Cl at 2.04 Å, 1 Hg at 2.57 Å and 1 Cd at 2.67 Å, where Cl had 2 Cd at 2.64 Å and 1 Hg at 2.68 Å (of which 1 Cd is now 2.84 Å away), and lies 0.3 Å off the site, and one Cl atom has moved 1.4 Å towards the defect's site. At a charge of +3, it has 2 Cl at 2.07 Å, where Cl had 2 Cd at 2.64 Å and 1 Hg at 2.68 Å (of which 1 Hg is now 4.80 Å away and 2 Cd are now 4.05 Å away), and lies 2.1 Å off the site, and one Cd atom has moved 0.8 Å away from the defect's site.", "By these energies the crystal can't form from Cl₂ at 1000 K and 1 bar (−1.20 eV for Cl), so, of the growths that its competing phases allow, the one that needs the least of that gas is taken, whether or not it is the best. These energies put the crystal 8 meV per atom above its competing phases of other formulas, which is within the functional's error, so it is taken as level with them, which narrows the chemical potentials' range or fixes them.", "At a charge of 0 the defect can capture an electron from the conduction-band bottom, which frees 2.21 eV. The atoms then move, by 4.1 amu^½ Å in mass-weighted distance, and give 0.71 eV to phonons, so the emission peaks at 1.50 eV. Of that relaxation, 0.26 eV is the correction for the cell's size, mostly for the ions' polarisation beyond it. The motion and its forces are only those within the cell. By the forces that set off that motion, the phonons' mean energy is 21 meV, and so the Huang–Rhys factor is 34. That makes the band 0.28 eV wide at half its height in the cold, and 0.46 eV at 300 K. The two states' parabolas cross 0.80 eV up, which is the classical barrier to capture without light. Any error in HSE06's gap passes into these energies. Stiff modes rule the phonons' mean energy, so the Huang–Rhys factor is a lower bound. The electron is taken from its band's edge, though by this method it first traps itself in this crystal, by 0.49 eV, which would lower the zero-phonon line by as much. In our tests in GaN, this method's emission peaks were 0.15 to 0.9 eV too low.", "With the Fermi level less than 0.23 eV above the valence-band top, or less than 0.38 eV below the conduction-band bottom, its energy is below zero, so it would form until it had pushed the Fermi level back.", "The size correction reaches 1.9 eV, so the energy at a charge of +3 is less sure. At a charge of +3 it has moved so far that it is really an interstitial beside a vacancy. Only the nearest neighbours are listed, so longer bonds may be left out. HSE06 often makes so wide a gap too narrow, by a few tenths of an eV or, in the widest, by over 2 eV, so levels may lie further from one edge or both than is given, and one just inside the true gap may be missed. The edges' error also passes into the formation energies of charged states, and of those with a shallow or localised carrier."]}, "run_times": {"this_property": ["Our DFT code, r²SCAN single point, 2 runs (12 atoms): 9 s (50 k-points) and 17 s (5×5×5 k-mesh) on 4 vCPUs (Intel Xeon).", "Our DFT code, r²SCAN single point with band energies, 3 runs (12 atoms): from 5 s (50 k-points, bands at 4 k-points) to 10 s (50 k-points, bands at 49 k-points) on 4 vCPUs, summing to 23 s.", "Our DFT code, HSE06 single point with band energies (12 atoms, 50 k-points, bands at 1 k-point): 35 s on 16 vCPUs (AMD EPYC).", "Our DFT code, r²SCAN DFPT Γ-point phonons, permittivity and Born charges with their ground state (12 atoms, 4×4×4 k-mesh, further k-points of its own for the field's response): 29 s on 16 vCPUs (AMD EPYC).", "pydefect, finite-size charge corrections, 24 runs: 2 to 4 s each on 4 vCPUs, summing to 65 s.", "Its runs, timed or not, include those on the perfect crystal, and any on an element, but not those behind its hull of competing phases."]}}